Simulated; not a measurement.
{"formula": "Ba4SrO5", "space_group": "I4/m", "property": "quasiparticle band gap", "method": {"name": "G₀W₀ from r²SCAN, without phonons or spin–orbit coupling, but for the values that name the coupling", "program": "dft", "known_error": "In our tests on 25 oxides such as SnO₂, CaO and LaAlO₃, G₀W₀ from r²SCAN missed 12 measured band gaps by 0.4 eV on average, either way, and lay 0.3 above 13 edges of absorption."}, "notes": ["For the gap with spin–orbit coupling, each band edge is moved as the coupling moves it in r²SCAN.", "Excitons absorb light below this gap: by some tens of meV in a covalent semiconductor, by up to several tenths of an eV in an oxide, and by 1 to 4 eV where molecular ions or separate groups, such as NO₂⁻ or VO₄³⁻, hold them.", "The DFT code gives the quasiparticle levels, and our own scripts extrapolate them in plane waves and k-points and interpolate them onto a denser mesh of k-points.", "Coordinates of k are in the reciprocal axes of the conventional cell."], "structure": {"cell": {"a": 8.648, "c": 5.472}, "sites": [["Ba", "8h", 0.2024, 0.3985, 0], ["Sr", "2a", 0, 0, 0], ["O", "2b", 0, 0, 0.5], ["O", "8h", 0.0953, 0.7137, 0]], "relaxed_in": "r²SCAN", "starting_structure": "a calculated one from the Alexandria database"}, "values": {"band_gap_eV": 4.04, "gap_type": "direct, or nearly so", "valence_top_at": "zone-boundary point k = (1, 0, 0)", "conduction_bottom_at": "zone-boundary point k = (1, 0, 0)", "least_direct_gap_eV": 4.04, "numerical_error_eV": 0.11, "quasiparticle_weight_at_valence_top": 0.76, "quasiparticle_weight_at_conduction_bottom": 0.84, "gap_between_the_same_states_in_r²SCAN_eV": 2.53, "gap_between_the_same_states_with_bare_exchange_eV": 11.2, "band_gap_with_spin_orbit_eV": 4.01, "least_direct_gap_with_spin_orbit_eV": 4.01}, "ground_state": {"method": "r²SCAN", "program": "dft", "energy_above_hull_meV_per_atom": 15, "band_gap_eV": 2.53, "magnetic_order": "none"}, "notes_on_the_results": {"notes": ["Other k-points, in another valley or along a flat band, lie so near an edge in energy that whether the gap is direct is too close to tell. Taken at face value, the valence band is 0.04 eV lower at a point near k = (0.75, 0.25, 0) than at the zone-boundary point k = (1, 0, 0), and the conduction band is 0.01 eV higher at the zone-boundary point k = (0.5, 0.5, 0) than at the zone-boundary point k = (1, 0, 0).", "On 192 k-points, with the screening and the empty bands cut off at 100 eV, G₀W₀'s gap is an unconverged 3.42 eV. Extrapolating the mesh, from 45 and 192 points, changes that by 0.00 eV. Extrapolating the basis, by runs with harder PAW files and cutoffs of up to 260 eV on a coarser mesh, and by a remainder that is fitted to higher cutoffs in small cells, changes it by +0.63 eV. The numerical error is about ±0.11 eV, mostly from the basis."]}, "run_times": {"this_property": ["G₀W₀@r²SCAN quasiparticle energies with their ground state, 4 runs (10 atoms): from 8 s (3 k-points, 505 bands, 100 eV screening cutoff) to 27 s (3 k-points, 1,025 bands, 165 eV screening cutoff) on 4 vCPUs (AMD EPYC), summing to 71 s.", "G₀W₀@r²SCAN quasiparticle energies with their ground state, 2 runs (10 atoms): 32 s (45 k-points, 505 bands, 100 eV screening cutoff) and 42 s (3 k-points, 1,988 bands, 260 eV screening cutoff) on 16 vCPUs (Intel Xeon).", "G₀W₀@r²SCAN quasiparticle energies with their ground state (10 atoms, 192 k-points, 505 bands, 100 eV screening cutoff): 57 s on 60 vCPUs (AMD EPYC).", "r²SCAN single point with band energies, 2 runs (10 atoms, 45 k-points): 6 s (bands at 19 k-points) and 9 s (bands at 11 k-points) on 4 vCPUs (Intel Xeon).", "r²SCAN+SOC single point with band energies (10 atoms, 45 k-points, with a search for the band edges over many further k-points): 12 s on 16 vCPUs (AMD EPYC).", "Together these used 86 vCPU-minutes."]}}